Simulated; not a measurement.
{"formula": "CaAs2", "space_group": "P2_1/m", "property": "Seebeck coefficient against doping and temperature", "of": {"carriers": "holes"}, "method": {"name": "Boltzmann equation at a constant relaxation time, on r²SCAN's bands with spin–orbit coupling", "program": "The DFT code and BoltzTraP2 26.3.1", "known_error": "In our tests on six undoped semimetals at 300 K, it had the wrong sign in four, and missed the measured coefficients by 9 to 177 μV/K. In later tests with the DFT code on ScAs and WSi₂, whose bands overlap by over 1 eV, it had the right signs, and missed their small coefficients by up to 7 μV/K. In our tests on 18 doped crystals with gaps under 1 eV in r²SCAN, it missed 76 measured coefficients by 24 μV/K in the median, and nine in ten by under 100."}, "notes": ["BoltzTraP2 interpolated the bands from 605 k-points that symmetry leaves distinct, and misses further points near the edges by about 3 meV.", "Each mass is that of one parabolic band with as many holes and the same conductivity or Seebeck coefficient. Those are of the holes alone, and count the undoped crystal's own among them.", "The values without an axis are for grains of all orientations side by side. In so low a symmetry the axes are the conductivity's principal ones, which are found anew at each doping and temperature.", "While one sign of carrier conducts, the coefficient depends on how the relaxation time changes with energy, and not on its length. The second set of values has scattering in proportion to the density of states, which in doped crystals missed measurements by more, nearly always falling short, and sometimes had the wrong sign. Among undoped semimetals it had the measured sign in CoSi, NbP, NbAs, TaAs and ScAs, but on r²SCAN's bands not in Fe₂VAl.", "Doping only moves the Fermi level in the static crystal's bands, which is crude at 10²¹ per cm³. Phonon drag and polarons are left out, and whether the crystal can be so doped or so heated isn't calculated."], "caution": "Some of these results are doubtful; see the notes after them.", "values": {"net_doping_per_cm3": [1e+18, 1e+19, 1e+20, 1e+21], "seebeck_coefficient_microvolt_per_K": {"300 K": [11, 85, 43, 37], "600 K": [-23, 15, 92, 65], "900 K": [-38, -21, 92, 87]}, "seebeck_coefficient_with_scattering_by_density_of_states_microvolt_per_K": {"300 K": [55, 42, -12, -2], "600 K": [42, 40, -4, -13], "900 K": [28, 27, 8, -21]}, "seebeck_coefficient_by_axis_microvolt_per_K": {"best conducting": {"300 K": [14, 77, 50, 37], "600 K": [-63, -19, 95, 68], "900 K": [-87, -69, 74, 94]}, "second": {"300 K": [47, 102, 34, 38], "600 K": [69, 89, 83, 61], "900 K": [61, 73, 114, 80]}, "third": {"300 K": [-86, 64, 47, 37], "600 K": [-80, -40, 112, 64], "900 K": [-51, -37, 99, 85]}}, "conductivity_over_relaxation_time_1e18_per_ohm_m_s": {"300 K": [1.7, 2.6, 11, 50], "600 K": [4.4, 4.5, 9.9, 47], "900 K": [8.1, 8.1, 10, 43]}, "conductivity_over_relaxation_time_by_axis_1e18_per_ohm_m_s": {"best conducting": {"300 K": [2.5, 3.8, 14, 67], "600 K": [6.7, 6.7, 13, 64], "900 K": [13, 13, 15, 61]}, "second": {"300 K": [1.9, 3.0, 13, 53], "600 K": [4.2, 4.7, 12, 49], "900 K": [6.9, 7.2, 11, 44]}, "third": {"300 K": [0.79, 0.89, 4.3, 29], "600 K": [2.3, 2.2, 4.3, 27], "900 K": [4.3, 4.3, 5.1, 25]}}, "undoped_seebeck_coefficient_microvolt_per_K": {"300 K": -5, "600 K": -28, "900 K": -40}, "undoped_seebeck_coefficient_with_scattering_by_density_of_states_microvolt_per_K": {"300 K": 55, "600 K": 42, "900 K": 28}, "undoped_seebeck_coefficient_by_axis_microvolt_per_K": {"best conducting": {"300 K": -2, "600 K": -67, "900 K": -89}, "second": {"300 K": 33, "600 K": 66, "900 K": 60}, "third": {"300 K": -103, "600 K": -84, "900 K": -52}}, "undoped_conductivity_over_relaxation_time_1e18_per_ohm_m_s": {"300 K": 1.7, "600 K": 4.4, "900 K": 8.1}, "undoped_conductivity_over_relaxation_time_by_axis_1e18_per_ohm_m_s": {"best conducting": {"300 K": 2.5, "600 K": 6.7, "900 K": 13}, "second": {"300 K": 1.8, "600 K": 4.2, "900 K": 6.9}, "third": {"300 K": 0.81, "600 K": 2.3, "900 K": 4.3}}, "undoped_carriers_of_each_sign_per_cm3": {"300 K": 4.1e+18, "600 K": 1.6e+19, "900 K": 4.2e+19}, "fermi_level_below_the_valence_band_top_eV": {"300 K": [0.03, 0.06, 0.23, 0.49], "600 K": [0.05, 0.06, 0.2, 0.47], "900 K": [0.06, 0.07, 0.16, 0.45]}, "conductivity_mass_in_electron_masses": {"300 K": [0.12, 0.13, 0.27, 0.57], "600 K": [0.18, 0.19, 0.29, 0.6], "900 K": [0.28, 0.28, 0.34, 0.65]}, "seebeck_mass_in_electron_masses": {"300 K": [0.21, 0.22, 0.31, 1.2], "600 K": [0.26, 0.26, 0.39, 1.1], "900 K": [0.39, 0.4, 0.49, 1.0]}, "highest_power_factor_over_relaxation_time_1e10_W_per_m_K2_s": {"300 K": 7.3, "600 K": 21, "900 K": 34}, "doping_at_that_power_factor_per_cm3": {"300 K": 8e+20, "600 K": 7e+20, "900 K": 8e+20}, "seebeck_coefficient_at_that_power_factor_microvolt_per_K": {"300 K": 42, "600 K": 75, "900 K": 97}, "with_a_coefficient_of_at_least_100_microvolt_per_K": {"highest_power_factor_over_relaxation_time_1e10_W_per_m_K2_s": {"900 K": 34}, "doping_at_that_power_factor_per_cm3": {"900 K": 7e+20}, "seebeck_coefficient_at_that_power_factor_microvolt_per_K": {"900 K": 101}}, "overlap_of_these_bands_eV": 0.02}, "structure": {"cell": {"a": 4.428, "b": 3.755, "c": 8.433, "beta": 98.64}, "sites": [["Ca", "2e", 0.1166, 0.25, 0.2231], ["As", "2e", 0.4288, 0.25, 0.9008], ["As", "2e", 0.6765, 0.25, 0.4806]], "relaxed_in": "r²SCAN", "starting_structure": "a calculated one from the Alexandria database"}, "ground_state": {"method": "r²SCAN", "program": "dft", "energy_above_hull_meV_per_atom": 19, "magnetic_order": "none"}, "notes_on_the_results": {"notes": ["The undoped crystal's own electrons and holes change the coefficient by 10 μV/K or more up to 10¹⁹ per cm³ at 300 K, up to 10¹⁹ at 600 K and up to 10²⁰ at 900 K, and the second set's often at heavier doping and lower temperature too. Those values, of which some even have their sign reversed, hang on the overlap, and on giving electrons and holes the same relaxation time. r²SCAN can close a real gap.", "The bands have an overlap of 0.02 eV, against an overlap of 0.13 eV without spin–orbit coupling. A narrow gap or an overlap can change much with the method, and these results with it.", "Within 0.3 eV of their top, the valence bands have maxima at a point near k = (0.5, 0.04, 0) (2 valleys) and at Γ (one valley, 0.30 eV lower). Here k is in the reciprocal axes of the conventional cell. Valleys with a barrier of under 15 meV between them count as one.", "If the real crystal has a gap, even HSE06 may leave it too narrow or closed, since the structure was relaxed without one, which can move the bonds that set it.", "The undoped values hang on the overlap, and the coefficient above all on the assumption that electrons and holes have the same relaxation time. At 300, 600 and 900 K the two sets disagree even in its sign, so the bands alone don't settle it.", "The highest power factor is sought among the dopings of 10¹⁷ to 10²¹ per cm³ that give the coefficient the carriers' own sign, and leave the Fermi level within 0.5 eV of the overlap. At 300, 600 and 900 K its coefficient is under 100 μV/K in size, so the carriers' own conduction of heat would leave a poor thermoelectric.", "The remaining notes are on the crystal's structure and ground state.", "Learned potentials relaxed some other structures of this formula and put them higher, and DFT didn't calculate them, so one may still be lower.", "The ground state's bands, in r²SCAN, touch or overlap only slightly, and that functional can close a real gap."]}, "run_times": {"this_property": ["r²SCAN+SOC single point with band energies, 3 runs (6 atoms, 144 k-points): from 16 s (bands at 86 k-points) to 27 s (bands at 259 k-points) on 16 vCPUs (AMD EPYC), summing to 65 s.", "BoltzTraP2, band interpolation and Boltzmann transport (6 atoms, 6 bands, 605 irreducible k-points): 8 s on 4 vCPUs (AMD EPYC).", "BoltzTraP2, band interpolation and search for valleys (6 atoms, 6 bands, 605 irreducible k-points): 6 s on 4 vCPUs (AMD EPYC).", "Together these used 18 vCPU-minutes."]}}